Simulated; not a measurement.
{"formula": "PdPt4", "space_group": "Immm", "property": "Bader charges", "method": {"name": "r²SCAN, with Bader's analysis of the density", "program": "our DFT code", "known_error": "In our tests on over 100 crystals, our DFT code's and VASP's mean charges of an element differed by 0.01 e in the median, and by about 0.3 e at most, in perchlorates, where our DFT code's match a calculation with all the electrons."}, "notes": ["Sites are numbered by element in the order of the structure's list, and are given only where an element's atoms differ by 0.05 e or more.", "A Bader charge is not an oxidation state: in a salt it's usually smaller, and in an alloy it also counts how the atoms share the space.", "Our own script averages the atoms' charges, and gives any maximum of the density on a bond between two like atoms of a non-metal or metalloid to those atoms.", "Electrons between the atoms, as in an electride, count as an atom's unless the density has a maximum there.", "The values leave out spin–orbit coupling."], "caution": "The crystal's structure or ground state is in some doubt; see the notes after the results.", "values": {"mean_charges_e": {"Pd": 0.15, "Pt": -0.04}, "charges_of_unlike_sites_e": {"Pt1": -0.01, "Pt2": -0.07}, "mean_basin_volumes_Å3": {"Pd": 13.7, "Pt": 15.6}}, "structure": {"cell": {"a": 2.776, "b": 3.945, "c": 13.893}, "sites": [["Pd", "2a", 0, 0, 0], ["Pt", "4i", 0, 0, 0.2002], ["Pt", "4i", 0, 0, 0.4007]], "relaxed_in": "r²SCAN", "starting_structure": "a calculated one from the Alexandria database"}, "ground_state": {"method": "r²SCAN", "program": "our DFT code", "energy_above_hull_meV_per_atom": 6, "magnetic_order": "ferromagnetic", "kind_of_order_is_decided_in_this_method": false}, "notes_on_the_results": {"notes": ["The remaining notes are on the crystal's structure and ground state.", "The magnetic order is undecided, since the lowest states are too close to rank with confidence. DFT often gives a metal weak moments that the real one lacks, so this one's may not be real.", "The ground state leaves out spin–orbit coupling, which is strong on Pt, and can change or remove the moments, and with them the order and any gap."]}, "run_times": {"this_property": ["Our DFT code, r²SCAN single point with Bader charges (5 atoms, 1,200 k-points, spin-polarised): 83 s on 4 vCPUs (AMD EPYC)."]}}